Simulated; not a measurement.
{"fragment": "Cl", "formula": "Cl", "face": "D0₂₃-ZrAl₃(110)", "about": "Part of a network of reactions for the thermal atomic layer deposition of ZrAl3 on itself. The slab was cut from the crystal at rev-vdW-DF2's lattice (a = 4.007, c = 17.296 Å), and is 8.6 Å thick, with its lowest 57% of atoms held and Al outermost. In rev-vdW-DF2 it had the lowest surface energy of 26 endings of 5 low-index faces that aren't polar, each in its smallest cell, at chemical potentials midway between those of the film's equilibria with its two neighbouring solids. In rev-vdW-DF2's tests of this slab with Cl, CO and an adatom, a finer k-mesh than the energies' moved an energy of adsorption by up to 0.03 eV (1.9%), a wider cell (where the site was the same) by 0.01 eV (0.7%), and more held layers by 0.05 eV (3.6%), where the percentages are of those energies' mean size. The film is taken to be this form of the crystal, though it may grow in another, or be amorphous.", "method": "Plane-wave PAW DFT. rev-vdW-DF2 made the structures and vibrations, from starts that learned potentials proposed, and r²SCAN+rVV10, optB88-vdW and RPBE are single points on those structures. optB88-vdW is close kin to rev-vdW-DF2, so their agreement shows little, and RPBE has no dispersion, so it binds large fragments too weakly. A star marks what is adsorbed. Each fragment is alone in its cell on a clean face, where a film that grows is crowded and rough. Energies are electronic, with no zero-point energy unless they say so. The slab is Al66Zr18, with its lowest 48 atoms held, in a cell of 1.47 nm² by 22.5 Å, with a dipole correction. Its k-mesh is 2×2 shifted for structures and 3×3 shifted for energies, which are extrapolated from a Gaussian smearing of 0.2 eV. Each energy had a search for lower electronic states. rev-vdW-DF2's also tested for a magnet, and the other methods have spin only where it found one. Free molecules and solids were relaxed in rev-vdW-DF2 too, in cells and meshes of their own, and each method has one cutoff for them and the slab. Atoms count as bonded within 1.22 times the sum of their covalent radii plus 0.1 Å, and hollows of different stacking aren't told apart. Wavenumbers are with the slab held still, so by the reduced mass the stretch of a bond to one of its atoms is too low, by up to about half where that atom is much the lighter.", "search": "The learned potential PET-MAD relaxed 32 starts, which were made by docking it at random sites. Another learned potential relaxed 48 more starts. DFT relaxed 3 of the proposed structures.", "known_errors": ["Against 9 binding energies of H, O and small molecules on Ru, Rh and Ir, derived from measurements, the mean absolute error was 0.33 eV (29% of the mean size) in rev-vdW-DF2, 0.49 (43%) in r²SCAN+rVV10, 0.33 (29%) in optB88-vdW and 0.29 (25%) in RPBE. In rev-vdW-DF2, all of them were too strong. RPBE's error is mostly that of NH₃ and two alkanes, which it binds too weakly or not at all. In rev-vdW-DF2, 7 differences between them of over 0.2 eV (0.61 on average) were 25% off, and 100% had the right sign. So rev-vdW-DF2 missed our pass mark (0.2 eV and 25%, with differences under 50% off and 85% right in sign). Trends between faces are barely tested. No measured case had a halogen, a precursor or a large ligand, or was on Mo or a compound.", "A random 75 early fragments were searched again, about three times as hard and from another seed. In rev-vdW-DF2 that found a state over 0.1 eV lower (3% of a mean formation energy) in 6 of them, by at most 0.8 eV. The larger ones among them had had about 50 to 65 starts on PET-MAD, where later ones have 112."], "adsorption_energy_eV": {"reaction": "Cl(g) → Cl*", "unpaired_electrons_in_the_gas": 1, "rev-vdW-DF2": -4.11, "r²SCAN+rVV10": -4.18, "optB88-vdW": -4.09, "RPBE": -3.73, "range": "0.45 eV, 11% of their mean size (0.09 eV without RPBE)", "signs": "agree"}, "formation_energy_eV": {"reaction": "HCl(g) → Cl* + 0.5 H2(g)", "rev-vdW-DF2": -1.83, "r²SCAN+rVV10": -1.91, "optB88-vdW": -1.89, "RPBE": -1.52, "range": "0.39 eV, 22% of their mean size (0.08 eV without RPBE)", "signs": "agree"}, "desorption": {"about": "Whole, by detailed balance with an ideal gas, assuming that every collision sticks with no barrier, on 15 sites a nm². It may react sooner. The adsorbate's atoms vibrate harmonically on a rigid slab, with imaginary modes and those under 50 cm⁻¹ raised to that, which understates the entropy of what is loosely bound.", "°C": [200, 300, 400], "rev-vdW-DF2_zero_point_change_on_adsorbing_eV": 0.03, "free_energy_of_adsorption_at_10_Pa_eV": {"rev-vdW-DF2": [-3.12, -2.91, -2.71], "r²SCAN+rVV10": [-3.18, -2.98, -2.78], "optB88-vdW": [-3.1, -2.9, -2.69], "RPBE": [-2.74, -2.53, -2.33]}, "log10_rate_constant_per_s": {"rev-vdW-DF2": [-29.1, -21.5, -16.2], "r²SCAN+rVV10": [-29.8, -22.1, -16.7], "optB88-vdW": [-28.9, -21.4, -16.1], "RPBE": [-25.0, -18.2, -13.4], "range": [4.8, 3.9, 3.3], "range_without_RPBE": [0.9, 0.7, 0.6]}}, "in_rev-vdW-DF2": {"bonded": "Cl to 2 Al", "bonds_to_the_slab_Å": {"Cl1–Al(s)": [2.38, 2.38]}, "bader_charge_e": -0.88, "work_function_eV": {"clean": 4.21, "with_it": 4.3}, "largest_move_of_a_slab_atom_Å": 0.12, "wavenumbers_cm-1": "80 127 225", "poses_and_their_eV_above_it_on_the_structures_mesh": [["Cl to 2 Al", 0.0], ["Cl to 2 Al", 0.37]], "structure_Å": "Cl1 0.00 0.00 1.87; Al(s) -1.06 -1.08 0.03; Al(s) 1.06 1.08 0.03"}, "run_times": ["a search for a fragment's poses with the learned potential PET-MAD (85 atoms): 61 s on 16 vCPUs (Intel Xeon).", "relaxations with a learned potential, and not DFT (85 atoms): 3 s on one shared H100.", "rev-vdW-DF2 relaxation of a slab, 4 runs (84 to 85 atoms): 34 to 206 s each on 16 vCPUs (AMD EPYC, Intel Xeon).", "rev-vdW-DF2 single point on a slab, with a search for lower electronic states, 3 runs (84 to 85 atoms): 20 to 526 s each on 16 vCPUs (AMD EPYC, Intel Xeon).", "r²SCAN+rVV10 single point on a slab, with a search for lower electronic states, 2 runs (84 to 85 atoms): 74 to 124 s each on 16 vCPUs (AMD EPYC, Intel Xeon).", "optB88-vdW single point on a slab, with a search for lower electronic states, 2 runs (84 to 85 atoms): 30 to 95 s each on 16 vCPUs (AMD EPYC, Intel Xeon).", "RPBE single point on a slab, with a search for lower electronic states, 2 runs (84 to 85 atoms): 21 to 25 s each on 16 vCPUs (AMD EPYC).", "rev-vdW-DF2 force constants of an adsorbate by finite differences in the DFT code (85 atoms): 75 s on 16 vCPUs (AMD EPYC)."]}